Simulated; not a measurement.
{"reaction": "BMe2(NMe2) → BMe2 + NMe2", "what": "Loss of NMe2 from (dimethylamino)dimethylborane as a radical, in the gas", "ligands": {"Me": "methyl", "NMe2": "dimethylamido"}, "about": "Each species is calculated as one uncharged molecule in vacuum, in its lowest form found, whatever its form in a real solid, liquid or vapour. Molecules are chosen to fill series, and some have never been made.", "series": ["Loss of NMe2 from MMe2(NMe2) as a radical, in the gas", "Loss of X from BMe2X as a radical, in the gas", "Loss of NMe2 from B(NMe2)Z2 as a radical, in the gas", "Loss of NMe2 from B(NMe2)ₙMe₃₋ₙ as a radical, in the gas"], "method": {"program": "The DFT code, in Gaussian basis sets, with all electrons and scalar relativity (X2C).", "structures": "Shapes, conformers and spins were searched with the learned potential OrbMol-v2. The lowest few of each spin were then relaxed in PBE0-D3(BJ), which also gave the harmonic vibrations. That used x2c-TZVPPall on C and H, and the energies' basis on other atoms.", "energies": "Single points on those structures, each with a search for lower electronic states, in x2c-TZVPPall (quadruple zeta from K on) with added diffuse functions, and with no counterpoise correction. Open shells are unrestricted, and so is a singlet where that lowers it. Each species has the spin that is lowest in ωB97M-V, which is the main method. ωB97M(2) is a double hybrid.", "CCSD(T)": "On restricted Hartree–Fock orbitals, in x2c-TZVPPall, plus MP2's change on going to x2c-QZVPPall with added diffuse functions. Hf to Hg instead have cc-pwCVTZ-PP and cc-pwCVQZ-PP, with core potentials. The valence is correlated, with any shells just under it, and the rest is frozen. It isn't extrapolated to a complete basis.", "thermal_terms": "An ideal gas at 1 bar, of rigid rotors with PBE0-D3(BJ)'s unscaled harmonic vibrations. The entropy of modes under about 100 cm⁻¹ is damped by Grimme's formula. Only one conformer counts, so entropies and free energies of floppy molecules are rough. All the methods share these terms, and the spin–orbit shift.", "charges_and_bond_orders": "Intrinsic charges and spin populations come from the DFT code's own form of intrinsic atomic orbitals, and bond orders are Wiberg–Mayer indices in similar orbitals.", "spin_orbit_coupling": "Only degenerate radicals' first-order lowering is counted, from their PBE0 orbitals, or for a free atom from the DFT code's built-in PBE atom."}, "check_against_measurements": "This reaction counts as unchecked, as the check had too few cases like it. On 36 measured main-group bond enthalpies (nearly all to H, halogens or alkyls, and none of them to Ga or In), ωB97M-V is off by a mean of 10 kJ/mol (3.1%), and passes the marks that were set beforehand.", "check_of_the_search": "Of 139 random reactions that were searched again, with 2.5 times the effort and other random starts, 0 of 263 species and 2 of 32 saddles came out over 4 kJ/mol lower. The largest fall in a barrier was 41 kJ/mol (13%). The reaction enthalpies moved by a mean of 0.1 kJ/mol (0.04%). That leaves out 1 whose repeat hadn't ended.", "products_less_reactants": {"enthalpy_at_298_K_kJ_per_mol": {"ωB97M-V": 519.6, "PBE0-D3(BJ)": 497.4, "r²SCAN-D4": 476.7, "ωB97M(2)": 524.4, "CCSD(T)": 520.2}, "agreement": "The 5 values agree on its sign. They span 48 kJ/mol, or 9% of ωB97M-V's.", "its_parts_kJ_per_mol": {"ωB97M-V electronic energy": 541.7, "spin–orbit shift": 0.0, "PBE0-D3(BJ) zero-point energy": -27.2, "heating to 298 K": 5.1}, "PBE0-D3(BJ)_entropy_at_298_K_J_per_mol_K": 199, "ωB97M-V_Gibbs_energy_at_1_bar_kJ_per_mol": {"298 K": 460, "500 K": 420, "700 K": 380}, "D3(BJ)_dispersion's_part_of_PBE0's_value_kJ_per_mol": 11.3}, "the_broken_bond_in_PBE0-D3(BJ)": {"ligand": "NMe2", "distances_Å": {"B–N": 1.405}, "bond_order": 1.34, "relaxed_force_constant_N_per_m": 615, "ligand's_intrinsic_charge_e": -0.01, "ligand's_Bader_charge_e": -0.71, "electronic_energy_to_part_the_unrelaxed_fragments_kJ_per_mol": 531, "their_relaxation_afterwards_kJ_per_mol": {"the rest": -11, "the ligand": -1}}, "ceilings_on_the_rate": {"method": "A rough ceiling, as no path was searched: the equilibrium constant, times the rate at which the two products would rejoin if every collision of hard spheres 5 Å across did so, and at most kT/h. A barrier to rejoining, a change of spin or the need to line up makes the real rate lower, perhaps by powers of ten. It's the forward rate alone, in the high-pressure limit, so a small molecule at a reactor's pressure can be far slower, and a surface far faster. The rates aren't checked against measurements, and an error of 10 kJ/mol changes one 8-fold at 300 °C. The methods share their entropies, whose error can be tenfold too, and isn't in the spread.", "200 °C": {"log10_of_the_rate_per_s": {"ωB97M-V": -37.0, "PBE0-D3(BJ)": -34.6, "r²SCAN-D4": -32.3, "ωB97M(2)": -37.6, "CCSD(T)": -37.1}, "spread_across_methods_in_powers_of_ten": 5.3, "in_ωB97M-V": {"set_by": "the products' parting", "ΔH_kJ_per_mol": 520, "log10_of_the_prefactor_of_exp(−ΔH/RT)_per_s": 20.3}}, "300 °C": {"log10_of_the_rate_per_s": {"ωB97M-V": -27.1, "PBE0-D3(BJ)": -25.0, "r²SCAN-D4": -23.2, "ωB97M(2)": -27.5, "CCSD(T)": -27.1}, "spread_across_methods_in_powers_of_ten": 4.3, "in_ωB97M-V": {"set_by": "the products' parting", "ΔH_kJ_per_mol": 519, "log10_of_the_prefactor_of_exp(−ΔH/RT)_per_s": 20.3}}, "400 °C": {"log10_of_the_rate_per_s": {"ωB97M-V": -20.1, "PBE0-D3(BJ)": -18.3, "r²SCAN-D4": -16.7, "ωB97M(2)": -20.4, "CCSD(T)": -20.1}, "spread_across_methods_in_powers_of_ten": 3.7, "in_ωB97M-V": {"set_by": "the products' parting", "ΔH_kJ_per_mol": 519, "log10_of_the_prefactor_of_exp(−ΔH/RT)_per_s": 20.2}}}, "species": [{"species": "BMe2(NMe2)", "name": "(dimethylamino)dimethylborane", "formula": "C4H12BN", "spin": "singlet", "starts_relaxed": {"by the learned potential": 24, "by DFT, until clearly higher": 1}, "in_PBE0-D3(BJ)": {"bonds_to_the_centre": [{"ligand": "Me", "count": 2, "distances_Å": {"B–C": 1.579}, "bond_order": 1.01, "relaxed_force_constant_N_per_m": 358, "ligand's_intrinsic_charge_e": -0.15}, {"ligand": "NMe2", "count": 1, "distances_Å": {"B–N": 1.405}, "bond_order": 1.34, "relaxed_force_constant_N_per_m": 615, "ligand's_intrinsic_charge_e": -0.01}], "angles_degrees": {"C–B–C": [117], "C–B–N": [120, 123]}, "centre's_charge_e": {"intrinsic": 0.32, "Bader": 2.05}, "dipole_moment_D": 1.2, "highest_filled_level_eV": -6.94, "orbital_gap_eV": 6.73, "zero_point_energy_kJ_per_mol": 423.2, "entropy_at_298_K_J_per_mol_K": 372, "strongest_harmonic_infrared_bands_[cm⁻¹,km/mol]": [[1188, 78], [1340, 98], [1563, 135], [3013, 151], [3050, 77]], "atoms_Å": "B 0.000 0.000 0.000; C -0.668 -0.616 1.291; H -1.332 -1.435 0.995; H -1.325 0.133 1.746; H -0.009 -0.993 2.073; C -0.968 0.544 -1.134; H -2.018 0.418 -0.864; H -0.812 1.609 -1.333; H -0.816 0.028 -2.088; C 2.017 0.639 -1.349; N 1.392 0.079 -0.173; C 2.380 -0.377 0.775; H 1.271 0.981 -2.061; H 2.652 -0.104 -1.844; H 2.656 1.490 -1.083; H 1.910 -0.797 1.659; H 3.023 -1.144 0.329; H 3.027 0.450 1.090"}}, {"species": "BMe2", "name": "dimethylboron", "formula": "C2H6B", "spin": "doublet", "⟨S²⟩_in_ωB97M-V": 0.751, "starts_relaxed": {"by the learned potential": 16, "by DFT, until clearly higher": 1}, "in_PBE0-D3(BJ)": {"bonds_to_the_centre": [{"ligand": "Me", "count": 2, "distances_Å": {"B–C": 1.544}, "bond_order": 1.09, "relaxed_force_constant_N_per_m": 382, "ligand's_intrinsic_charge_e": -0.12}], "angles_degrees": {"C–B–C": [129]}, "centre's_charge_e": {"intrinsic": 0.25, "Bader": 1.37}, "centre's_intrinsic_spin_population": 0.91, "dipole_moment_D": 1.06, "highest_filled_level_eV": -4.94, "orbital_gap_eV": 4.09, "zero_point_energy_kJ_per_mol": 193.3, "entropy_at_298_K_J_per_mol_K": 291, "strongest_harmonic_infrared_bands_[cm⁻¹,km/mol]": [[1009, 20], [1174, 29], [1328, 125], [1450, 16], [3056, 39]], "atoms_Å": "B 0.000 0.000 0.000; C -0.591 -1.391 -0.316; H -1.678 -1.278 -0.183; H -0.285 -2.186 0.365; H -0.435 -1.714 -1.353; C 0.295 1.178 -0.953; H -0.325 1.179 -1.859; H 1.333 1.023 -1.287; H 0.269 2.165 -0.491"}}, {"species": "NMe2", "name": "dimethylaminyl radical", "formula": "C2H6N", "smiles": "C[N]C", "spin": "doublet", "⟨S²⟩_in_ωB97M-V": 0.754}], "run_times": ["search over shapes, conformers and spins, with the learned potential OrbMol-v2, 3 runs (9 to 18 atoms): 11 to 61 s each on 4 vCPUs (AMD EPYC).", "PBE0-D3(BJ) relaxations and vibrations, in the DFT code (18 atoms): 76 s on 8 vCPUs (AMD EPYC).", "single points in four functionals, with PBE0's charges and bond orders, in the DFT code (18 atoms): 68 s on 8 vCPUs (AMD EPYC).", "PBE0-D3(BJ) relaxations and vibrations, in the DFT code, 2 runs (9 atoms): 16 to 55 s each on 4 vCPUs (AMD EPYC).", "single points in four functionals, with PBE0's charges and bond orders, in the DFT code, 2 runs (9 atoms): 31 to 56 s each on 4 vCPUs (AMD EPYC).", "CCSD(T) in a triple-zeta basis, and MP2 in a quadruple-zeta one, in the DFT code (18 atoms): 110 s on 16 vCPUs (AMD EPYC).", "CCSD(T) in a triple-zeta basis, and MP2 in a quadruple-zeta one, in the DFT code, 2 runs (9 atoms): 28 to 32 s each on 8 vCPUs (AMD EPYC).", "PBE0-D3(BJ) single points of the two unrelaxed fragments, in the DFT code (9 atoms): 6 s on 4 vCPUs (AMD EPYC)."]}